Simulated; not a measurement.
{"formula": "SrPdSb", "space_group": "P-6m2", "property": "plasma frequency and Fermi velocity", "method": {"name": "r²SCAN+rVV10", "program": "The DFT code and BoltzTraP2 26.3.1", "known_error": "In our tests on 28 metals, its plasma frequencies missed the measured ones by 13% in the median and were mostly too high, most of all in the magnets Fe and FeSn, at 1.7 and 2.6 times the measured."}, "notes": ["BoltzTraP2 interpolated the bands from 216 irreducible k-points. The sums over the Fermi surface are at 300 K, without spin–orbit coupling. The plasma frequency is Drude's, unscreened. All electrons are taken to have one mean free path λ, which isn't calculated. Correlations that make electrons heavier are left out."], "values": {"plasma_frequency_eV": 4.75, "rms_fermi_velocity_1e5_m_per_s": 6.97, "resistivity_times_mean_free_path_1e-16_ohm_m2": 16.1, "lowest_plasma_frequency_eV": 3.03, "highest_plasma_frequency_eV": 5.41, "resistivity_times_mean_free_path_along_best_axis_1e-16_ohm_m2": 13.6, "resistivity_times_mean_free_path_along_worst_axis_1e-16_ohm_m2": 25.6}, "structure": {"cell": {"a": 4.535, "c": 4.508}, "sites": [["Sr", "1a", 0, 0, 0], ["Pd", "1d", "1/3", "2/3", 0.5], ["Sb", "1f", "2/3", "1/3", 0.5]], "relaxed_in": "r²SCAN+rVV10", "starting_structure": "a calculated one, made by putting other elements into a structure from the Materials Project or the Crystallography Open Database and relaxing it with the learned potential PET-OMat"}, "ground_state": {"method": "r²SCAN+rVV10", "program": "dft", "energy_above_hull_meV_per_atom": 0, "magnetic_order": "none"}, "notes_on_the_results": {"notes": ["The plasma frequency is 5.41 eV in the ab plane and 3.03 along c, with a root mean square of 4.75. On their own k-mesh, these sums have 0.48 states per eV and atom at the Fermi level.", "The resistivity times λ is 13.6 × 10⁻¹⁶ Ω m² in the ab plane and 25.6 along c, with a harmonic mean of 16.1."]}, "run_times": {"this_property": ["r²SCAN+rVV10 single point with band energies, 3 runs (3 atoms, 9×9×9 k-mesh): from 10 s (bands at 84 k-points) to 21 s (bands at 320 k-points) on 4 vCPUs (AMD EPYC), summing to 46 s.", "BoltzTraP2, band interpolation and Boltzmann transport, 2 runs (3 atoms, 2 bands): 7 s (84 irreducible k-points) and 7 s (216 irreducible k-points) on 4 vCPUs (AMD EPYC).", "Together these used 4.0 vCPU-minutes."]}}